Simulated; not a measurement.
{"formula": "Ti3AlO", "space_group": "Pm-3m", "property": "Bader charges", "method": {"name": "r²SCAN, with Bader's analysis of the density", "program": "our DFT code", "known_error": "In our tests on over 100 crystals, our DFT code's and VASP's mean charges of an element differed by 0.01 e in the median, and by about 0.3 e at most, in perchlorates, where our DFT code's match a calculation with all the electrons."}, "notes": ["A Bader charge is not an oxidation state: in a salt it's usually smaller, and in an alloy it also counts how the atoms share the space.", "Our own script averages the atoms' charges, and gives any maximum of the density on a bond between two like atoms of a non-metal or metalloid to those atoms.", "Electrons between the atoms, as in an electride, count as an atom's unless the density has a maximum there."], "caution": "The crystal's structure or ground state is in some doubt; see the notes after the results.", "structure": {"cell": {"a": 4.107}, "sites": [["Ti", "3c", 0, 0.5, 0.5], ["Al", "1a", 0, 0, 0], ["O", "1b", 0.5, 0.5, 0.5]], "relaxed_in": "r²SCAN", "starting_structure": "a calculated one from the Open Quantum Materials Database"}, "values": {"mean_charges_e": {"Ti": 0.96, "Al": -1.3, "O": -1.58}, "mean_basin_volumes_Å3": {"Ti": 12.3, "Al": 22.9, "O": 9.5}}, "ground_state": {"method": "r²SCAN", "program": "our DFT code", "energy_above_hull_meV_per_atom": 85, "magnetic_order": "ferromagnetic", "kind_of_order_is_decided_in_this_method": false}, "notes_on_the_results": {"notes": ["The remaining notes are on the crystal's structure and ground state.", "Another structure of this formula, one from OQMD in space group Cmcm, lies 83 meV per atom below the crystal.", "The magnetic order is undecided, since the lowest states are too close to rank with confidence. DFT often gives a metal weak moments that the real one lacks, so this one's may not be real."]}, "run_times": {"this_property": ["Our DFT code, r²SCAN single point with Bader charges (5 atoms, 1,458 k-points, spin-polarised): 20 s on 4 vCPUs (AMD EPYC)."]}}